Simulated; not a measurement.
{"material": "W(110) on TiN(110) (rock salt structure)", "family": "metal films on conducting carbides and nitrides", "design": {"metal": "W(110)", "substrate": "TiN(110)"}, "interface": "W(110) on TiN(110) (rock salt structure)", "metal_structure": "bcc", "model": "A clean film on a clean face, at 0 K. It is strained to a common cell with at least six of its atoms to a layer, and never to a smaller one or a multiple of that, even where the two lattices match, so it usually meets the face at many different sites. The work of adhesion is the work to part them, or twice the metal's surface energy if that is less. The contact angle follows from it by the Young–Dupré equation.", "method": "r²SCAN+rVV10 with PAW at 450 eV, in the DFT code. The learned potential PET-MAD searched for the face's reconstruction and the film's placing, and DFT relaxed the lowest that it found, with the ceramic's lower half held and the film's outer layers rigid. There is no dipole correction. Each material's crystal and surface energy, and an insulator's band edges, were calculated once beforehand, and aren't among this design's timed runs.", "check_against_measurements": {"summary": "The work of adhesion was compared with published wetting, mostly read at second hand (Samsonov 1980, Xiao 1996, Nicholas 1998, Frage 2002, and others). Nearly all is of liquid drops, whose works were divided by 0.78, the median ratio of the liquids' measured tensions to the calculated surface energies. Only six pairs on these crystals were scored, too few for a verdict. Changes between Ag, Cu, Co and Ni on TiN were 0.89 J/m² off, against 1.68 for predicting none. The one change of substrate was 2.7 J/m² off, against a single doubtful angle for Co on ZrN, so the least change is supported only for a change of metal. On TiN and TiC, Ag, Cu, Co and Sn came out 0.5 to 1.2 J/m² too high. Pairs that reacted in the laboratory or were disputed were left out, though some are allowed here, such as Co on TiC. The angle was not scored, and the height is unchecked. Those six are all on the rock salt structure. Two that were found later, Cu on Mo₂C and Ag on Ti₂SnC, were missed by 0.1 and 0.2 J/m². The second was calculated to wet fully, so its value is just twice silver's surface energy. The other structures are unchecked, as are films of Sb, Bi and compounds.", "properties": {"work of adhesion": {"bar": "missed, with an error in a change of 1.30 J/m² where at most 0.45 was allowed, on 4 independent changes where 8 were needed", "least_change_taken_as_resolved": "1.5 J/m²"}}}, "work_of_adhesion_J_per_m2": 3.93, "work_to_part_J_per_m2": 3.93, "work_to_part_before_sides_relax_J_per_m2": 4.75, "work_to_part_by_PET_MAD_J_per_m2": 3.53, "contact_angle_degrees": 90, "metal_surface_energy_J_per_m2": 3.91, "ceramic_surface_energy_mean_of_both_faces_J_per_m2": 3.23, "first_layer_above_highest_ceramic_atom_angstrom": 1.79, "first_layer_to_nearest_ceramic_atom": {"W–Ti": {"least_angstrom": 2.53, "mean_angstrom": 2.72}, "W–N": {"least_angstrom": 2.08, "mean_angstrom": 2.43}}, "area_angstrom2": 75.7, "film_principal_strains": [-0.0129, -0.0129], "angle_as_laid_between_film_shortest_in_plane_bond_and_face_shortest_repeat_degrees": 25.2, "k_mesh": [5, 2, 1], "structure_relaxed_by_PET_MAD": {"cell_angstrom": [[2.988, 4.225, 0.0], [-11.951, 8.45, 0.0], [0.0, 0.0, 27.334]], "elements": ["Ti", "Ti", "Ti", "Ti", "Ti", "Ti", "N", "N", "N", "N", "N", "N", "Ti", "Ti", "Ti", "Ti", "Ti", "Ti", "N", "N", "N", "N", "N", "N", "Ti", "Ti", "Ti", "Ti", "Ti", "Ti", "N", "N", "N", "N", "N", "N", "Ti", "Ti", "Ti", "Ti", "Ti", "Ti", "N", "N", "N", "N", "N", "N", "Ti", "Ti", "Ti", "Ti", "Ti", "Ti", "N", "N", "N", "N", "N", "N", "Ti", "Ti", "Ti", "Ti", "Ti", "Ti", "N", "N", "N", "N", "N", "N", "W", "W", "W", "W", "W", "W", "W", "W", "W", "W", "W", "W", "W", "W", "W", "W", "W", "W", "W", "W", "W", "W", "W", "W", "W", "W", "W", "W", "W", "W", "W", "W", "W", "W", "W", "W", "W", "W", "W", "W", "W", "W", "W", "W"], "positions_angstrom": [[-7.469, 10.562, 5.639], [-4.482, 6.337, 5.639], [-7.469, 6.337, 5.639], [-1.494, 6.337, 5.639], [-10.457, 10.562, 5.639], [-1.494, 2.112, 5.639], [-7.469, 8.451, 5.5], [-4.482, 4.226, 5.5], [-4.482, 8.451, 5.5], [-1.494, 4.226, 5.5], [-10.457, 8.451, 5.5], [1.494, 4.226, 5.5], [-8.964, 8.45, 6.86], [-2.988, 8.45, 6.86], [-5.976, 8.45, 6.86], [-2.988, 4.225, 6.86], [2.987, 4.225, 6.86], [-0.001, 4.225, 6.86], [-8.963, 10.563, 6.949], [-5.975, 6.338, 6.949], [-5.975, 10.563, 6.949], [-2.988, 6.338, 6.949], [-0.0, 2.112, 6.949], [-0.0, 6.338, 6.949], [-7.469, 10.563, 8.447], [-4.482, 6.338, 8.447], [-7.469, 6.338, 8.447], [-1.494, 6.338, 8.447], [1.494, 2.113, 8.447], [-1.494, 2.113, 8.447], [-7.469, 8.45, 8.447], [-4.482, 4.225, 8.447], [-4.482, 8.45, 8.447], [-1.494, 4.225, 8.447], [-10.457, 8.45, 8.447], [1.494, 4.225, 8.447], [-8.978, 8.44, 9.933], [-5.955, 4.235, 9.948], [-5.966, 8.464, 9.933], [-2.974, 4.245, 9.951], [-0.026, -0.008, 9.948], [-0.018, 4.208, 9.95], [-8.985, 10.552, 9.961], [-5.952, 6.35, 9.961], [-8.962, 6.338, 9.936], [-2.957, 6.355, 9.967], [-0.029, 2.096, 9.966], [-2.987, 2.113, 10.004], [-7.443, 10.548, 11.46], [-4.431, 6.39, 11.48], [-7.502, 6.352, 11.464], [-1.509, 6.367, 11.54], [1.436, 2.061, 11.48], [-1.484, 2.087, 11.538], [-7.472, 8.449, 11.409], [-4.428, 4.259, 11.44], [-4.425, 8.482, 11.432], [-1.494, 4.225, 11.42], [-10.517, 8.416, 11.432], [1.437, 4.19, 11.442], [-9.0, 8.479, 12.726], [-2.898, 8.628, 12.821], [-5.943, 8.419, 12.727], [-2.935, 4.249, 12.836], [-9.056, 12.493, 12.822], [-0.057, 4.204, 12.84], [-8.947, 10.484, 12.9], [-5.992, 6.415, 12.901], [-8.962, 6.339, 13.079], [-3.032, 6.507, 13.314], [0.047, 1.939, 13.323], [-2.984, 2.113, 13.013], [1.493, 8.453, 15.269], [1.283, 5.863, 14.751], [3.926, 7.366, 15.106], [-0.938, 9.532, 15.104], [-1.283, 6.813, 14.745], [-3.338, 10.717, 14.964], [-3.74, 7.982, 15.153], [-5.852, 11.863, 15.135], [-3.107, 13.49, 15.134], [-8.209, 13.143, 15.151], [-5.627, 14.633, 14.96], [2.872, 9.245, 17.336], [2.588, 6.543, 17.363], [2.334, 3.874, 17.332], [0.399, 10.355, 17.366], [0.114, 7.652, 17.336], [-2.056, 11.494, 17.331], [-2.335, 8.798, 17.33], [-4.482, 12.675, 17.333], [-4.757, 9.976, 17.356], [-6.909, 13.854, 17.331], [-7.197, 11.149, 17.356], [1.491, 8.449, 19.599], [1.219, 5.76, 19.599], [3.935, 7.297, 19.599], [-0.954, 9.602, 19.599], [-1.225, 6.913, 19.599], [-3.398, 10.754, 19.599], [-3.67, 8.065, 19.599], [-5.843, 11.906, 19.599], [-3.127, 13.442, 19.599], [-8.287, 13.058, 19.599], [-5.571, 14.595, 19.599], [2.849, 9.217, 21.834], [2.577, 6.529, 21.834], [2.306, 3.84, 21.834], [0.404, 10.37, 21.834], [0.133, 7.681, 21.834], [-2.04, 11.522, 21.834], [-2.312, 8.833, 21.834], [-4.485, 12.674, 21.834], [-4.756, 9.986, 21.834], [-6.929, 13.827, 21.834], [-7.201, 11.138, 21.834]]}, "structure_relaxed_by_DFT": {"cell_angstrom": [[2.988, 4.225, 0.0], [-11.951, 8.45, 0.0], [0.0, 0.0, 27.334]], "elements": ["Ti", "Ti", "Ti", "Ti", "Ti", "Ti", "N", "N", "N", "N", "N", "N", "Ti", "Ti", "Ti", "Ti", "Ti", "Ti", "N", "N", "N", "N", "N", "N", "Ti", "Ti", "Ti", "Ti", "Ti", "Ti", "N", "N", "N", "N", "N", "N", "Ti", "Ti", "Ti", "Ti", "Ti", "Ti", "N", "N", "N", "N", "N", "N", "Ti", "Ti", "Ti", "Ti", "Ti", "Ti", "N", "N", "N", "N", "N", "N", "Ti", "Ti", "Ti", "Ti", "Ti", "Ti", "N", "N", "N", "N", "N", "N", "W", "W", "W", "W", "W", "W", "W", "W", "W", "W", "W", "W", "W", "W", "W", "W", "W", "W", "W", "W", "W", "W", "W", "W", "W", "W", "W", "W", "W", "W", "W", "W", "W", "W", "W", "W", "W", "W", "W", "W", "W", "W", "W", "W"], "positions_angstrom": [[-7.469, 10.562, 5.639], [-4.482, 6.337, 5.639], [-7.469, 6.337, 5.639], [-1.494, 6.337, 5.639], [-10.457, 10.562, 5.639], [-1.494, 2.112, 5.639], [-7.469, 8.451, 5.5], [-4.482, 4.226, 5.5], [-4.482, 8.451, 5.5], [-1.494, 4.226, 5.5], [-10.457, 8.451, 5.5], [1.494, 4.226, 5.5], [-8.964, 8.45, 6.86], [-2.988, 8.45, 6.86], [-5.976, 8.45, 6.86], [-2.988, 4.225, 6.86], [2.987, 4.225, 6.86], [-0.001, 4.225, 6.86], [-8.963, 10.563, 6.949], [-5.975, 6.338, 6.949], [-5.975, 10.563, 6.949], [-2.988, 6.338, 6.949], [-0.0, 2.112, 6.949], [-0.0, 6.338, 6.949], [-7.469, 10.563, 8.447], [-4.482, 6.338, 8.447], [-7.469, 6.338, 8.447], [-1.494, 6.338, 8.447], [1.494, 2.113, 8.447], [-1.494, 2.113, 8.447], [-7.469, 8.45, 8.447], [-4.482, 4.225, 8.447], [-4.482, 8.45, 8.447], [-1.494, 4.225, 8.447], [-10.457, 8.45, 8.447], [1.494, 4.225, 8.447], [-8.968, 8.439, 9.942], [-5.965, 4.234, 9.953], [-5.969, 8.463, 9.942], [-2.978, 4.249, 9.971], [-0.01, -0.009, 9.953], [-0.009, 4.202, 9.971], [-8.994, 10.548, 9.96], [-5.945, 6.354, 9.96], [-8.963, 6.338, 9.934], [-2.959, 6.358, 9.96], [-0.028, 2.093, 9.96], [-2.988, 2.113, 9.985], [-7.45, 10.547, 11.45], [-4.404, 6.388, 11.485], [-7.489, 6.354, 11.45], [-1.486, 6.375, 11.534], [1.417, 2.063, 11.485], [-1.502, 2.076, 11.534], [-7.469, 8.451, 11.409], [-4.425, 4.259, 11.431], [-4.425, 8.487, 11.421], [-1.494, 4.226, 11.412], [-10.512, 8.414, 11.421], [1.438, 4.192, 11.432], [-9.008, 8.473, 12.735], [-2.896, 8.621, 12.81], [-5.93, 8.429, 12.735], [-2.912, 4.247, 12.836], [-9.055, 12.506, 12.81], [-0.076, 4.204, 12.836], [-8.954, 10.489, 12.877], [-5.983, 6.413, 12.877], [-8.962, 6.338, 13.035], [-3.012, 6.49, 13.229], [0.024, 1.962, 13.23], [-2.988, 2.113, 13.013], [1.494, 8.451, 15.217], [1.279, 5.848, 14.751], [3.942, 7.368, 15.066], [-0.954, 9.535, 15.066], [-1.28, 6.828, 14.751], [-3.375, 10.708, 14.918], [-3.746, 7.978, 15.13], [-5.847, 11.874, 15.125], [-3.116, 13.478, 15.125], [-8.204, 13.149, 15.13], [-5.588, 14.645, 14.918], [2.874, 9.25, 17.274], [2.589, 6.544, 17.297], [2.33, 3.88, 17.267], [0.398, 10.358, 17.297], [0.114, 7.652, 17.273], [-2.065, 11.494, 17.296], [-2.329, 8.797, 17.267], [-4.481, 12.676, 17.282], [-4.751, 9.967, 17.308], [-6.898, 13.858, 17.296], [-7.199, 11.16, 17.308], [1.494, 8.451, 19.548], [1.222, 5.762, 19.548], [3.938, 7.299, 19.548], [-0.95, 9.603, 19.548], [-1.222, 6.914, 19.548], [-3.395, 10.756, 19.548], [-3.666, 8.067, 19.548], [-5.839, 11.908, 19.548], [-3.123, 13.444, 19.548], [-8.284, 13.06, 19.548], [-5.568, 14.597, 19.548], [2.852, 9.219, 21.784], [2.58, 6.53, 21.784], [2.309, 3.842, 21.784], [0.408, 10.372, 21.784], [0.136, 7.683, 21.784], [-2.037, 11.524, 21.784], [-2.308, 8.835, 21.784], [-4.481, 12.676, 21.784], [-4.753, 9.987, 21.784], [-6.926, 13.828, 21.784], [-7.197, 11.14, 21.784]]}, "notes_on_the_results": {"warnings": ["The ceramic's highest atom, from which the height is taken, is one N that stands 0.33 Å higher than the top of the bare face. It needn't have risen alone."]}, "run_times": ["search of a film's placings with PET-MAD (116 atoms): 96 s on 16 vCPUs (AMD EPYC).", "r²SCAN+rVV10 relaxation of a slab, 5 runs (44 to 116 atoms): 35 to 443 s each on 16 vCPUs (AMD EPYC)."]}